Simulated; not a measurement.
{"formula": "Sr2Ta2O7", "space_group": "Cmcm", "property": "core-level shift in X-ray photoemission", "of": {"line": "Ta 4f", "reference": "tantalum, in space group 229"}, "method": {"name": "r²SCAN without spin–orbit coupling, with a core electron taken out of one atom in a supercell of 132 atoms, and the valence electrons relaxed (ΔSCF). Our own script subtracts the reference crystal's result", "program": "VASP 6.6.1, with our DFT code and pydefect 0.10.1 for a charged supercell's images", "known_error": "In our tests on 16 lines of oxides with a gap, 11 shifts were 0.4 to 1.5 eV above the measured ones, by 1.1 on average, and the others, which were Ti's and those of the narrow-gap Bi₂O₂Se, were up to 0.8 below them."}, "notes": ["The hole leaves the supercell charged. The screening part includes a correction of +0.40 eV for its periodic images, with the electrons' permittivity of 3.9 to 4.2 that our DFT code gives in r²SCAN.", "Counted from the valence band's top, as the known error's measurements of such crystals are too, a shift tells as much of that top as of the atom's charge. Counted from the Fermi level, as most spectra are, the line would lie higher by up to that top's real distance from the conduction band. The top is r²SCAN's, whose error differs between kinds of state, so a small shift between two crystals with unlike tops may be the functional's.", "The sites of Ta are numbered as the structure lists them, and a value without a site is the mean over its atoms.", "A positive shift is a higher binding energy than the reference's. The initial-state part is from the level's depth in the ground state, and the screening part is positive where the hole is screened less well than in the reference. Satellites, vibrations and surfaces are left out.", "The level's depth is from the crystal's own cell, and the screening part from two runs of the supercell with the same settings, with the hole and without. There the hole's atom is a species of its own, and the others may have softer PAW files.", "The reference was calculated at its measured structure.", "The remaining notes are on the crystal's structure and ground state.", "In a wide-gap oxide of Ti, V, Nb, Ta, Mo or W, the gap in r²SCAN is typically 0 to 15% below the measured edge of absorption, by our tests."], "values": {"binding_energy_from_the_valence_band_top_eV": 23.56, "binding_energy_shift_eV": 1.96, "initial_state_part_eV": -0.01, "screening_part_eV": 1.97, "binding_energy_from_the_valence_band_top_by_site_eV": {"Ta1": 23.46, "Ta2": 23.66}, "binding_energy_shift_by_site_eV": {"Ta1": 1.86, "Ta2": 2.06}, "initial_state_part_by_site_eV": {"Ta1": -0.19, "Ta2": 0.16}, "screening_part_by_site_eV": {"Ta1": 2.05, "Ta2": 1.9}, "counted_from": "the valence band's top", "reference_counted_from": "the Fermi level"}, "structure": {"cell": {"a": 3.958, "b": 27.316, "c": 5.702}, "sites": [["Sr", "4c", 0, 0.2865, 0.25], ["Sr", "4c", 0, 0.5533, 0.25], ["Ta", "4c", 0, 0.1597, 0.25], ["Ta", "4c", 0, 0.945, 0.25], ["O", "4a", 0, 0, 0], ["O", "4c", 0, 0.453, 0.25], ["O", "4c", 0, 0.6493, 0.25], ["O", "8f", 0, 0.0992, 0.0079], ["O", "8f", 0, 0.2063, 0.0119]], "relaxed_in": "r²SCAN", "starting_structure": "a calculated one from the Materials Project"}, "ground_state": {"method": "r²SCAN", "program": "our DFT code", "energy_above_hull_meV_per_atom": 0, "magnetic_order": "none"}, "run_times": {"this_property": ["Our DFT code, r²SCAN DFPT permittivity and Born charges with their ground state (22 atoms, 40 k-points, further k-points of its own for the field's response): 14 s on 16 vCPUs (AMD EPYC).", "pydefect, image-charge correction: 2 s on 4 vCPUs (AMD EPYC).", "Its runs, timed or not, include those on its reference."]}}